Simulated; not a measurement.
{"material": "amorphous P₀.₈La₀.₂O₂.₃ on 4H-SiC", "family": "amorphous insulators on GaN and silicon carbide", "design": {"channel": "4H-SiC", "host": "P", "guest": "La", "share": 0.2, "nitrogen": 0}, "what": "one periodic stack of amorphous P₀.₈La₀.₂O₂.₃ and 4H-SiC(0001), with two interfaces", "formula": "La6C120H24O81P24Si120", "method": "Quenched from the melt with the learned potential PET-MAD, and partly relaxed in r²SCAN with the channel's inner planes held. The barriers use this stack's line-up, HSE06 edges for the channel, and dielectric-dependent PBE0 edges for the vibrating glass. The channel is two mirrored halves, whose backs are capped with hydrogen and face each other across a gap.", "check_against_measurements": {"summary": "Barriers for holes were compared with 18 photoemission values from three groups, mostly of simple oxides on GaN. A change of insulator within one group's values was 0.63 eV off, against 1.03 eV for predicting no change, but among the metal oxides alone it was hardly better than predicting no change. Barriers for electrons failed the same check (1.6 eV off, no better than no change), and oxynitrides, the interface's own dipole and the other properties are unchecked.", "properties": {"barrier for holes": {"bar": "missed, with an error in a change of 0.63 eV, where 0.5 was allowed and predicting no change gives 1.03", "least_change_taken_as_resolved": "0.65 eV"}}, "failed": {"barrier for electrons": "an error in a change of 1.63 eV, against a bar of 0.50 and 1.60 for predicting no change"}}, "known_limit": "Against 12 measured cases on GaN and SiC, ten of this method's conduction edges were within about 0.8 eV, as often high as low. MgO's was about 3 eV too low, and that of an oxide of Al and Ti 1.5 eV too high. So a change in the barrier for electrons between insulators was no better than predicting none.", "caveats": ["By our own rule, a cell is partly crystallised if its cations' strongest Bragg peak is over half a perfect crystal's. Glassy ones have 0.15 to 0.4 of it, and some lie between.", "The hybrid's gaps of these glasses can miss those of real films by about 2 eV either way. Silica's is 9.9 eV against a measured 8.9 (Afanas'ev and Stesmans, 2000), and MgO's barriers on GaN are 2.3 eV for holes and 0.1 for electrons, against a measured 1.2 and 2.8 (Supardan and colleagues, 2019)."], "quench_ps": 13.8, "partly_crystallised": false, "strongest_bragg_peak_of_the_cations": 0.222, "barriers_ev": {"electrons": 6.195, "holes": -0.299}, "r2scan_gap_at_one_k_point_ev": 0.011, "largest_force_left_ev_angstrom": 0.402, "structure_from_learned_potential": {"lattice_angstrom": [[9.228, 5.328, 0.0], [-9.228, 5.328, 0.0], [0.0, 0.0, 46.686]], "sites_fractional": [["Si", 0.0051, 0.5079, 0.5876], ["Si", 0.166, 0.8333, 0.5847], ["Si", 0.9988, 0.0009, 0.5853], ["Si", 0.1698, 0.3344, 0.5873], ["Si", 0.329, 0.6691, 0.5867], ["Si", 0.3329, 0.1708, 0.5866], ["Si", 0.4957, 0.4975, 0.5871], ["Si", 0.6702, 0.8353, 0.587], ["Si", 0.5017, 0.0038, 0.5855], ["Si", 0.6653, 0.3309, 0.5865], ["Si", 0.8339, 0.6733, 0.5877], ["Si", 0.8288, 0.1675, 0.5864], ["C", 0.1665, 0.6681, 0.5716], ["C", 0.3336, 0.0031, 0.5742], ["C", 0.1656, 0.1673, 0.5733], ["C", 0.3325, 0.5031, 0.5739], ["C", 0.5009, 0.8343, 0.5751], ["C", 0.5011, 0.3346, 0.5735], ["C", 0.6643, 0.6657, 0.5745], ["C", 0.8326, 0.003, 0.5732], ["C", 0.6665, 0.1684, 0.5718], ["C", 0.8335, 0.5029, 0.5761], ["C", 0.9995, 0.8346, 0.5728], ["C", 0.0004, 0.3356, 0.5761], ["Si", 0.1664, 0.6663, 0.5321], ["Si", 0.3335, 0.001, 0.5328], ["Si", 0.1664, 0.1668, 0.5327], ["Si", 0.3331, 0.5007, 0.533], ["Si", 0.5003, 0.8332, 0.5332], ["Si", 0.5003, 0.3335, 0.5328], ["Si", 0.666, 0.6661, 0.5332], ["Si", 0.8329, 0.0007, 0.5326], ["Si", 0.6665, 0.1669, 0.5321], ["Si", 0.8335, 0.5009, 0.5336], ["Si", 0.9997, 0.8332, 0.5324], ["Si", 0.0004, 0.3339, 0.5335], ["C", 0.1667, 0.5, 0.5197], ["C", 0.3333, 0.8333, 0.5197], ["C", 0.1667, 1.0, 0.5197], ["C", 0.3333, 0.3333, 0.5197], ["C", 0.5, 0.6667, 0.5197], ["C", 0.5, 0.1667, 0.5197], ["C", 0.6667, 0.5, 0.5197], ["C", 0.8333, 0.8333, 0.5197], ["C", 0.6667, 1.0, 0.5197], ["C", 0.8333, 0.3333, 0.5197], ["C", 0.0, 0.6667, 0.5197], ["C", 0.0, 0.1667, 0.5197], ["Si", 0.1667, 0.5, 0.4791], ["Si", 0.3333, 0.8333, 0.4791], ["Si", 0.1667, 1.0, 0.4791], ["Si", 0.3333, 0.3333, 0.4791], ["Si", 0.5, 0.6667, 0.4791], ["Si", 0.5, 0.1667, 0.4791], ["Si", 0.6667, 0.5, 0.4791], ["Si", 0.8333, 0.8333, 0.4791], ["Si", 0.6667, 1.0, 0.4791], ["Si", 0.8333, 0.3333, 0.4791], ["Si", 0.0, 0.6667, 0.4791], ["Si", 0.0, 0.1667, 0.4791], ["C", 0.1667, 0.6667, 0.4656], ["C", 0.3333, 0.0, 0.4656], ["C", 0.1667, 0.1667, 0.4656], ["C", 0.3333, 0.5, 0.4656], ["C", 0.5, 0.8333, 0.4656], ["C", 0.5, 0.3333, 0.4656], ["C", 0.6667, 0.6667, 0.4656], ["C", 0.8333, 0.0, 0.4656], ["C", 0.6667, 0.1667, 0.4656], ["C", 0.8333, 0.5, 0.4656], ["C", 0.0, 0.8333, 0.4656], ["C", 0.0, 0.3333, 0.4656], ["Si", 0.1667, 0.6667, 0.4252], ["Si", 0.3333, 0.0, 0.4252], ["Si", 0.1667, 0.1667, 0.4252], ["Si", 0.3333, 0.5, 0.4252], ["Si", 0.5, 0.8333, 0.4252], ["Si", 0.5, 0.3333, 0.4252], ["Si", 0.6667, 0.6667, 0.4252], ["Si", 0.8333, 0.0, 0.4252], ["Si", 0.6667, 0.1667, 0.4252], ["Si", 0.8333, 0.5, 0.4252], ["Si", 0.0, 0.8333, 0.4252], ["Si", 0.0, 0.3333, 0.4252], ["C", 1.0, 0.5, 0.4118], ["C", 0.1667, 0.8333, 0.4118], ["C", 0.0, 0.0, 0.4118], ["C", 0.1667, 0.3333, 0.4118], ["C", 0.3333, 0.6667, 0.4118], ["C", 0.3333, 0.1667, 0.4118], ["C", 0.5, 0.5, 0.4118], ["C", 0.6667, 0.8333, 0.4118], ["C", 0.5, 1.0, 0.4118], ["C", 0.6667, 0.3333, 0.4118], ["C", 0.8333, 0.6667, 0.4118], ["C", 0.8333, 0.1667, 0.4118], ["Si", 1.0, 0.5, 0.3713], ["Si", 0.1667, 0.8333, 0.3713], ["Si", 0.0, 0.0, 0.3713], ["Si", 0.1667, 0.3333, 0.3713], ["Si", 0.3333, 0.6667, 0.3713], ["Si", 0.3333, 0.1667, 0.3713], ["Si", 0.5, 0.5, 0.3713], ["Si", 0.6667, 0.8333, 0.3713], ["Si", 0.5, 1.0, 0.3713], ["Si", 0.6667, 0.3333, 0.3713], ["Si", 0.8333, 0.6667, 0.3713], ["Si", 0.8333, 0.1667, 0.3713], ["C", 0.1667, 0.6667, 0.3578], ["C", 0.3333, 0.0, 0.3578], ["C", 0.1667, 0.1667, 0.3578], ["C", 0.3333, 0.5, 0.3578], ["C", 0.5, 0.8333, 0.3578], ["C", 0.5, 0.3333, 0.3578], ["C", 0.6667, 0.6667, 0.3578], ["C", 0.8333, 0.0, 0.3578], ["C", 0.6667, 0.1667, 0.3578], ["C", 0.8333, 0.5, 0.3578], ["C", 0.0, 0.8333, 0.3578], ["C", 0.0, 0.3333, 0.3578], ["H", 0.1667, 0.6667, 0.3348], ["H", 0.3333, 0.0, 0.3348], ["H", 0.1667, 0.1667, 0.3348], ["H", 0.3333, 0.5, 0.3348], ["H", 0.5, 0.8333, 0.3348], ["H", 0.5, 0.3333, 0.3348], ["H", 0.6667, 0.6667, 0.3348], ["H", 0.8333, 0.0, 0.3348], ["H", 0.6667, 0.1667, 0.3348], ["H", 0.8333, 0.5, 0.3348], ["H", 0.0, 0.8333, 0.3348], ["H", 0.0, 0.3333, 0.3348], ["Si", 0.9874, 0.4896, 0.9992], ["Si", 0.1731, 0.8322, 0.9994], ["Si", 0.9998, 0.0012, 0.9989], ["Si", 0.1705, 0.3311, 0.9994], ["Si", 0.3302, 0.6658, 0.0004], ["Si", 0.3324, 0.1722, 0.9998], ["Si", 0.5058, 0.5075, 0.0028], ["Si", 0.6673, 0.8317, 0.0026], ["Si", 0.5084, 0.0103, 0.9994], ["Si", 0.667, 0.3398, 0.0021], ["Si", 0.8311, 0.6703, 0.0017], ["Si", 0.8304, 0.1604, 0.0011], ["C", 0.1602, 0.6601, 0.0126], ["C", 0.337, 0.0044, 0.0118], ["C", 0.1656, 0.1657, 0.0138], ["C", 0.3337, 0.5012, 0.0132], ["C", 0.4989, 0.8365, 0.0125], ["C", 0.4989, 0.3356, 0.0139], ["C", 0.6688, 0.6695, 0.0168], ["C", 0.8338, 0.9981, 0.0145], ["C", 0.6703, 0.1727, 0.0143], ["C", 0.8334, 0.5041, 0.0143], ["C", 0.0049, 0.8352, 0.0116], ["C", 0.0008, 0.3301, 0.0119], ["Si", 0.1647, 0.665, 0.0537], ["Si", 0.334, 0.0009, 0.0535], ["Si", 0.1662, 0.1663, 0.054], ["Si", 0.333, 0.5001, 0.0541], ["Si", 0.4996, 0.8341, 0.0539], ["Si", 0.4995, 0.3334, 0.0544], ["Si", 0.6671, 0.6671, 0.0557], ["Si", 0.8339, 0.9998, 0.0545], ["Si", 0.6671, 0.1675, 0.0545], ["Si", 0.8338, 0.501, 0.0545], ["Si", 0.0013, 0.8341, 0.0534], ["Si", 0.0005, 0.3328, 0.0536], ["C", 0.1667, 0.5, 0.0673], ["C", 0.3333, 0.8333, 0.0673], ["C", 0.1667, 1.0, 0.0673], ["C", 0.3333, 0.3333, 0.0673], ["C", 0.5, 0.6667, 0.0673], ["C", 0.5, 0.1667, 0.0673], ["C", 0.6667, 0.5, 0.0673], ["C", 0.8333, 0.8333, 0.0673], ["C", 0.6667, 1.0, 0.0673], ["C", 0.8333, 0.3333, 0.0673], ["C", 0.0, 0.6667, 0.0673], ["C", 0.0, 0.1667, 0.0673], ["Si", 0.1667, 0.5, 0.1079], ["Si", 0.3333, 0.8333, 0.1079], ["Si", 0.1667, 1.0, 0.1079], ["Si", 0.3333, 0.3333, 0.1079], ["Si", 0.5, 0.6667, 0.1079], ["Si", 0.5, 0.1667, 0.1079], ["Si", 0.6667, 0.5, 0.1079], ["Si", 0.8333, 0.8333, 0.1079], ["Si", 0.6667, 1.0, 0.1079], ["Si", 0.8333, 0.3333, 0.1079], ["Si", 0.0, 0.6667, 0.1079], ["Si", 0.0, 0.1667, 0.1079], ["C", 0.1667, 0.6667, 0.1214], ["C", 0.3333, 0.0, 0.1214], ["C", 0.1667, 0.1667, 0.1214], ["C", 0.3333, 0.5, 0.1214], ["C", 0.5, 0.8333, 0.1214], ["C", 0.5, 0.3333, 0.1214], ["C", 0.6667, 0.6667, 0.1214], ["C", 0.8333, 0.0, 0.1214], ["C", 0.6667, 0.1667, 0.1214], ["C", 0.8333, 0.5, 0.1214], ["C", 0.0, 0.8333, 0.1214], ["C", 0.0, 0.3333, 0.1214], ["Si", 0.1667, 0.6667, 0.1618], ["Si", 0.3333, 0.0, 0.1618], ["Si", 0.1667, 0.1667, 0.1618], ["Si", 0.3333, 0.5, 0.1618], ["Si", 0.5, 0.8333, 0.1618], ["Si", 0.5, 0.3333, 0.1618], ["Si", 0.6667, 0.6667, 0.1618], ["Si", 0.8333, 0.0, 0.1618], ["Si", 0.6667, 0.1667, 0.1618], ["Si", 0.8333, 0.5, 0.1618], ["Si", 0.0, 0.8333, 0.1618], ["Si", 0.0, 0.3333, 0.1618], ["C", 1.0, 0.5, 0.1752], ["C", 0.1667, 0.8333, 0.1752], ["C", 0.0, 0.0, 0.1752], ["C", 0.1667, 0.3333, 0.1752], ["C", 0.3333, 0.6667, 0.1752], ["C", 0.3333, 0.1667, 0.1752], ["C", 0.5, 0.5, 0.1752], ["C", 0.6667, 0.8333, 0.1752], ["C", 0.5, 1.0, 0.1752], ["C", 0.6667, 0.3333, 0.1752], ["C", 0.8333, 0.6667, 0.1752], ["C", 0.8333, 0.1667, 0.1752], ["Si", 1.0, 0.5, 0.2157], ["Si", 0.1667, 0.8333, 0.2157], ["Si", 0.0, 0.0, 0.2157], ["Si", 0.1667, 0.3333, 0.2157], ["Si", 0.3333, 0.6667, 0.2157], ["Si", 0.3333, 0.1667, 0.2157], ["Si", 0.5, 0.5, 0.2157], ["Si", 0.6667, 0.8333, 0.2157], ["Si", 0.5, 1.0, 0.2157], ["Si", 0.6667, 0.3333, 0.2157], ["Si", 0.8333, 0.6667, 0.2157], ["Si", 0.8333, 0.1667, 0.2157], ["C", 0.1667, 0.6667, 0.2292], ["C", 0.3333, 0.0, 0.2292], ["C", 0.1667, 0.1667, 0.2292], ["C", 0.3333, 0.5, 0.2292], ["C", 0.5, 0.8333, 0.2292], ["C", 0.5, 0.3333, 0.2292], ["C", 0.6667, 0.6667, 0.2292], ["C", 0.8333, 0.0, 0.2292], ["C", 0.6667, 0.1667, 0.2292], ["C", 0.8333, 0.5, 0.2292], ["C", 0.0, 0.8333, 0.2292], ["C", 0.0, 0.3333, 0.2292], ["H", 0.1667, 0.6667, 0.2522], ["H", 0.3333, 0.0, 0.2522], ["H", 0.1667, 0.1667, 0.2522], ["H", 0.3333, 0.5, 0.2522], ["H", 0.5, 0.8333, 0.2522], ["H", 0.5, 0.3333, 0.2522], ["H", 0.6667, 0.6667, 0.2522], ["H", 0.8333, 0.0, 0.2522], ["H", 0.6667, 0.1667, 0.2522], ["H", 0.8333, 0.5, 0.2522], ["H", 0.0, 0.8333, 0.2522], ["H", 0.0, 0.3333, 0.2522], ["O", 0.5406, 0.0428, 0.9645], ["O", 0.3848, 0.3882, 0.9266], ["O", 0.6665, 0.7026, 0.7761], ["La", 0.8704, 0.0196, 0.7161], ["P", 0.0479, 0.3606, 0.7513], ["P", 0.1697, 0.6856, 0.6356], ["O", 0.1983, 0.4907, 0.7462], ["O", 0.4107, 0.9434, 0.6867], ["P", 0.5911, 0.5105, 0.8445], ["P", 0.1424, 0.1573, 0.8254], ["P", 0.6574, 0.1601, 0.6346], ["O", 0.7102, 0.1203, 0.8321], ["O", 0.1884, 0.324, 0.9644], ["O", 0.3324, 0.8324, 0.7984], ["O", 0.4688, 0.469, 0.6221], ["O", 0.5659, 0.8284, 0.8727], ["O", 0.8261, 0.5142, 0.9231], ["O", 0.6393, 0.5319, 0.6924], ["O", 0.4563, 0.5185, 0.8394], ["P", 0.5059, 0.6214, 0.7631], ["P", 0.4263, 0.1827, 0.8441], ["O", 0.1353, 0.5151, 0.8463], ["O", 0.1739, 0.711, 0.666], ["La", 0.7118, 0.4213, 0.7283], ["La", 0.7862, 0.9978, 0.8635], ["P", 0.8439, 0.8499, 0.6358], ["O", 0.7249, 0.7679, 0.7176], ["O", 0.5334, 0.5404, 0.9684], ["O", 0.653, 0.1445, 0.7785], ["O", 0.8049, 0.1281, 0.9666], ["O", 0.3002, 0.7628, 0.9165], ["O", 0.1214, 0.4823, 0.691], ["P", 0.7739, 0.861, 0.7875], ["P", 0.6659, 0.6739, 0.9533], ["P", 0.2316, 0.7201, 0.9447], ["O", 0.7961, 0.1627, 0.622], ["O", 0.7404, 0.8726, 0.8179], ["O", 0.0595, 0.9875, 0.7434], ["P", 0.3323, 0.3313, 0.6369], ["O", 0.9911, 0.0123, 0.9649], ["La", 0.4504, 0.6141, 0.887], ["O", 0.668, 0.8097, 0.9678], ["O", 0.8996, 0.9885, 0.9133], ["O", 0.1661, 0.8156, 0.6197], ["O", 0.8459, 0.5499, 0.7754], ["O", 0.6978, 0.5509, 0.8183], ["O", 0.9207, 0.2259, 0.6865], ["O", 0.3612, 0.9381, 0.7463], ["O", 0.6497, 0.1515, 0.6659], ["O", 0.543, 0.3443, 0.8517], ["O", 0.9543, 0.2621, 0.8677], ["P", 0.6578, 0.1786, 0.8089], ["O", 0.4079, 0.5185, 0.7851], ["O", 0.74, 0.2488, 0.9311], ["O", 0.3055, 0.1995, 0.8269], ["O", 0.4651, 0.7301, 0.7532], ["O", 0.1962, 0.3323, 0.6222], ["O", 0.0418, 0.0439, 0.8452], ["O", 0.3199, 0.6662, 0.965], ["P", 0.6799, 0.091, 0.9441], ["O", 0.0525, 0.8721, 0.9299], ["O", 0.9394, 0.4482, 0.9647], ["O", 0.6691, 0.5973, 0.8702], ["O", 0.3328, 0.1956, 0.6216], ["O", 0.7026, 0.8425, 0.6222], ["P", 0.1052, 0.372, 0.8591], ["O", 0.3308, 0.326, 0.6676], ["O", 0.9346, 0.378, 0.7306], ["O", 0.7934, 0.9717, 0.7661], ["P", 0.5952, 0.6324, 0.7061], ["O", 0.9252, 0.8554, 0.7886], ["O", 0.3041, 0.6784, 0.622], ["O", 0.8575, 0.4298, 0.6864], ["O", 0.4939, 0.1389, 0.8195], ["O", 0.8402, 0.7094, 0.6229], ["P", 0.7995, 0.4061, 0.9443], ["O", 0.7446, 0.3526, 0.8139], ["O", 0.5552, 0.1924, 0.7117], ["O", 0.1568, 0.1469, 0.9251], ["O", 0.661, 0.2992, 0.6221], ["O", 0.5239, 0.5389, 0.7366], ["O", 0.1875, 0.941, 0.7848], ["O", 0.0066, 0.3704, 0.7819], ["O", 0.5226, 0.0257, 0.6209], ["P", 0.2692, 0.8555, 0.7711], ["O", 0.3303, 0.1938, 0.965], ["O", 0.2169, 0.3939, 0.8814], ["O", 0.5829, 0.3733, 0.776], ["O", 0.4793, 0.6543, 0.6925], ["La", 0.2241, 0.5745, 0.798], ["O", 0.9781, 0.9823, 0.6205], ["O", 0.2155, 0.8316, 0.9651], ["P", 0.5497, 0.062, 0.6985], ["P", 0.9623, 0.379, 0.6949], ["O", 0.1528, 0.7057, 0.7605], ["O", 0.8027, 0.6746, 0.967], ["P", 0.2718, 0.2703, 0.943], ["O", 0.855, 0.8687, 0.6666], ["O", 0.0341, 0.543, 0.6227], ["O", 0.6467, 0.0129, 0.711], ["O", 0.3716, 0.0917, 0.8694], ["O", 0.6742, 0.364, 0.9673], ["O", 0.1084, 0.1185, 0.7924], ["O", 0.6486, 0.9865, 0.9218], ["La", 0.3013, 0.7066, 0.7137], ["P", 0.0697, 0.9738, 0.7744], ["O", 0.1443, 0.303, 0.8291], ["P", 0.7174, 0.4568, 0.7935], ["P", 0.0147, 0.9861, 0.9303], ["O", 0.6547, 0.6744, 0.9226], ["O", 0.0366, 0.2204, 0.7425]]}, "structure_after_r2scan": {"lattice_angstrom": [[9.228, 5.328, 0.0], [-9.228, 5.328, 0.0], [0.0, 0.0, 46.686]], "sites_fractional": [["Si", 0.0037, 0.5053, 0.5873], ["Si", 0.1656, 0.8312, 0.5856], ["Si", 0.9973, 0.9993, 0.5857], ["Si", 0.1688, 0.3334, 0.5872], ["Si", 0.329, 0.6673, 0.5863], ["Si", 0.3324, 0.1698, 0.5869], ["Si", 0.4955, 0.4965, 0.5869], ["Si", 0.6689, 0.8343, 0.5868], ["Si", 0.5023, 0.0038, 0.586], ["Si", 0.6646, 0.3288, 0.5868], ["Si", 0.8327, 0.6715, 0.5877], ["Si", 0.8273, 0.1662, 0.5868], ["C", 0.1659, 0.6671, 0.5715], ["C", 0.3325, 0.0015, 0.5745], ["C", 0.1644, 0.1657, 0.5733], ["C", 0.3322, 0.5018, 0.5734], ["C", 0.5001, 0.8334, 0.5747], ["C", 0.5006, 0.3334, 0.5733], ["C", 0.6635, 0.6646, 0.574], ["C", 0.8321, 0.0021, 0.573], ["C", 0.666, 0.1674, 0.5713], ["C", 0.8327, 0.5018, 0.5758], ["C", 1.0, 0.8336, 0.573], ["C", 0.9998, 0.334, 0.5756], ["Si", 0.1663, 0.6663, 0.5323], ["Si", 0.3332, 0.0007, 0.5333], ["Si", 0.166, 0.1662, 0.533], ["Si", 0.3331, 0.5005, 0.5331], ["Si", 0.5003, 0.8331, 0.5334], ["Si", 0.5003, 0.3332, 0.5331], ["Si", 0.6657, 0.6657, 0.5333], ["Si", 0.8329, 0.0007, 0.5329], ["Si", 0.6665, 0.1667, 0.5322], ["Si", 0.8332, 0.5006, 0.5338], ["Si", 1.0, 0.833, 0.5329], ["Si", 0.0002, 0.3334, 0.5337], ["C", 0.1667, 0.5, 0.5197], ["C", 0.3333, 0.8333, 0.5197], ["C", 0.1667, 1.0, 0.5197], ["C", 0.3333, 0.3333, 0.5197], ["C", 0.5, 0.6667, 0.5197], ["C", 0.5, 0.1667, 0.5197], ["C", 0.6667, 0.5, 0.5197], ["C", 0.8333, 0.8333, 0.5197], ["C", 0.6667, 1.0, 0.5197], ["C", 0.8333, 0.3333, 0.5197], ["C", 0.0, 0.6667, 0.5197], ["C", 0.0, 0.1667, 0.5197], ["Si", 0.1667, 0.5, 0.4791], ["Si", 0.3333, 0.8333, 0.4791], ["Si", 0.1667, 1.0, 0.4791], ["Si", 0.3333, 0.3333, 0.4791], ["Si", 0.5, 0.6667, 0.4791], ["Si", 0.5, 0.1667, 0.4791], ["Si", 0.6667, 0.5, 0.4791], ["Si", 0.8333, 0.8333, 0.4791], ["Si", 0.6667, 1.0, 0.4791], ["Si", 0.8333, 0.3333, 0.4791], ["Si", 0.0, 0.6667, 0.4791], ["Si", 0.0, 0.1667, 0.4791], ["C", 0.1667, 0.6667, 0.4656], ["C", 0.3333, 0.0, 0.4656], ["C", 0.1667, 0.1667, 0.4656], ["C", 0.3333, 0.5, 0.4656], ["C", 0.5, 0.8333, 0.4656], ["C", 0.5, 0.3333, 0.4656], ["C", 0.6667, 0.6667, 0.4656], ["C", 0.8333, 0.0, 0.4656], ["C", 0.6667, 0.1667, 0.4656], ["C", 0.8333, 0.5, 0.4656], ["C", 0.0, 0.8333, 0.4656], ["C", 0.0, 0.3333, 0.4656], ["Si", 0.1667, 0.6667, 0.4252], ["Si", 0.3333, 0.0, 0.4252], ["Si", 0.1667, 0.1667, 0.4252], ["Si", 0.3333, 0.5, 0.4252], ["Si", 0.5, 0.8333, 0.4252], ["Si", 0.5, 0.3333, 0.4252], ["Si", 0.6667, 0.6667, 0.4252], ["Si", 0.8333, 0.0, 0.4252], ["Si", 0.6667, 0.1667, 0.4252], ["Si", 0.8333, 0.5, 0.4252], ["Si", 0.0, 0.8333, 0.4252], ["Si", 0.0, 0.3333, 0.4252], ["C", 1.0, 0.5, 0.4118], ["C", 0.1667, 0.8333, 0.4118], ["C", 0.0, 0.0, 0.4118], ["C", 0.1667, 0.3333, 0.4118], ["C", 0.3333, 0.6667, 0.4118], ["C", 0.3333, 0.1667, 0.4118], ["C", 0.5, 0.5, 0.4118], ["C", 0.6667, 0.8333, 0.4118], ["C", 0.5, 1.0, 0.4118], ["C", 0.6667, 0.3333, 0.4118], ["C", 0.8333, 0.6667, 0.4118], ["C", 0.8333, 0.1667, 0.4118], ["Si", 1.0, 0.5, 0.3713], ["Si", 0.1667, 0.8333, 0.3713], ["Si", 0.0, 0.0, 0.3713], ["Si", 0.1667, 0.3333, 0.3713], ["Si", 0.3333, 0.6667, 0.3713], ["Si", 0.3333, 0.1667, 0.3713], ["Si", 0.5, 0.5, 0.3713], ["Si", 0.6667, 0.8333, 0.3713], ["Si", 0.5, 1.0, 0.3713], ["Si", 0.6667, 0.3333, 0.3713], ["Si", 0.8333, 0.6667, 0.3713], ["Si", 0.8333, 0.1667, 0.3713], ["C", 0.1667, 0.6667, 0.3578], ["C", 0.3333, 0.0, 0.3578], ["C", 0.1667, 0.1667, 0.3578], ["C", 0.3333, 0.5, 0.3578], ["C", 0.5, 0.8333, 0.3578], ["C", 0.5, 0.3333, 0.3578], ["C", 0.6667, 0.6667, 0.3578], ["C", 0.8333, 0.0, 0.3578], ["C", 0.6667, 0.1667, 0.3578], ["C", 0.8333, 0.5, 0.3578], ["C", 0.0, 0.8333, 0.3578], ["C", 0.0, 0.3333, 0.3578], ["H", 0.1667, 0.6667, 0.3348], ["H", 0.3333, 0.0, 0.3348], ["H", 0.1667, 0.1667, 0.3348], ["H", 0.3333, 0.5, 0.3348], ["H", 0.5, 0.8333, 0.3348], ["H", 0.5, 0.3333, 0.3348], ["H", 0.6667, 0.6667, 0.3348], ["H", 0.8333, 0.0, 0.3348], ["H", 0.6667, 0.1667, 0.3348], ["H", 0.8333, 0.5, 0.3348], ["H", 0.0, 0.8333, 0.3348], ["H", 0.0, 0.3333, 0.3348], ["Si", 0.9883, 0.4893, 0.9991], ["Si", 0.177, 0.8312, 0.9979], ["Si", 0.9995, 0.9989, 0.9992], ["Si", 0.1706, 0.3298, 0.9994], ["Si", 0.3295, 0.6617, 0.9998], ["Si", 0.3323, 0.1698, 0.9999], ["Si", 0.5049, 0.5054, 0.0025], ["Si", 0.6664, 0.8302, 0.002], ["Si", 0.5082, 0.0076, 0.9983], ["Si", 0.6671, 0.3377, 0.0015], ["Si", 0.8308, 0.6691, 0.0009], ["Si", 0.8315, 0.1597, 0.0007], ["C", 0.1605, 0.6588, 0.0126], ["C", 0.3382, 0.0038, 0.0116], ["C", 0.1655, 0.1641, 0.0139], ["C", 0.3336, 0.4986, 0.0135], ["C", 0.4984, 0.8344, 0.0122], ["C", 0.4993, 0.334, 0.0137], ["C", 0.6686, 0.6684, 0.0165], ["C", 0.8333, 0.9967, 0.0143], ["C", 0.6702, 0.1706, 0.0138], ["C", 0.8329, 0.5029, 0.0141], ["C", 0.0058, 0.8332, 0.0111], ["C", 0.0012, 0.3294, 0.0119], ["Si", 0.1645, 0.6646, 0.0533], ["Si", 0.3343, 0.0008, 0.0531], ["Si", 0.1662, 0.166, 0.0539], ["Si", 0.333, 0.4996, 0.0539], ["Si", 0.4994, 0.8339, 0.0534], ["Si", 0.4996, 0.3332, 0.0541], ["Si", 0.6672, 0.667, 0.0553], ["Si", 0.8335, 0.9993, 0.0542], ["Si", 0.667, 0.1671, 0.054], ["Si", 0.8337, 0.5011, 0.0542], ["Si", 0.0017, 0.8333, 0.053], ["Si", 0.0006, 0.3326, 0.0533], ["C", 0.1667, 0.5, 0.0673], ["C", 0.3333, 0.8333, 0.0673], ["C", 0.1667, 1.0, 0.0673], ["C", 0.3333, 0.3333, 0.0673], ["C", 0.5, 0.6667, 0.0673], ["C", 0.5, 0.1667, 0.0673], ["C", 0.6667, 0.5, 0.0673], ["C", 0.8333, 0.8333, 0.0673], ["C", 0.6667, 1.0, 0.0673], ["C", 0.8333, 0.3333, 0.0673], ["C", 0.0, 0.6667, 0.0673], ["C", 0.0, 0.1667, 0.0673], ["Si", 0.1667, 0.5, 0.1079], ["Si", 0.3333, 0.8333, 0.1079], ["Si", 0.1667, 1.0, 0.1079], ["Si", 0.3333, 0.3333, 0.1079], ["Si", 0.5, 0.6667, 0.1079], ["Si", 0.5, 0.1667, 0.1079], ["Si", 0.6667, 0.5, 0.1079], ["Si", 0.8333, 0.8333, 0.1079], ["Si", 0.6667, 1.0, 0.1079], ["Si", 0.8333, 0.3333, 0.1079], ["Si", 0.0, 0.6667, 0.1079], ["Si", 0.0, 0.1667, 0.1079], ["C", 0.1667, 0.6667, 0.1214], ["C", 0.3333, 0.0, 0.1214], ["C", 0.1667, 0.1667, 0.1214], ["C", 0.3333, 0.5, 0.1214], ["C", 0.5, 0.8333, 0.1214], ["C", 0.5, 0.3333, 0.1214], ["C", 0.6667, 0.6667, 0.1214], ["C", 0.8333, 0.0, 0.1214], ["C", 0.6667, 0.1667, 0.1214], ["C", 0.8333, 0.5, 0.1214], ["C", 0.0, 0.8333, 0.1214], ["C", 0.0, 0.3333, 0.1214], ["Si", 0.1667, 0.6667, 0.1618], ["Si", 0.3333, 0.0, 0.1618], ["Si", 0.1667, 0.1667, 0.1618], ["Si", 0.3333, 0.5, 0.1618], ["Si", 0.5, 0.8333, 0.1618], ["Si", 0.5, 0.3333, 0.1618], ["Si", 0.6667, 0.6667, 0.1618], ["Si", 0.8333, 0.0, 0.1618], ["Si", 0.6667, 0.1667, 0.1618], ["Si", 0.8333, 0.5, 0.1618], ["Si", 0.0, 0.8333, 0.1618], ["Si", 0.0, 0.3333, 0.1618], ["C", 1.0, 0.5, 0.1752], ["C", 0.1667, 0.8333, 0.1752], ["C", 0.0, 0.0, 0.1752], ["C", 0.1667, 0.3333, 0.1752], ["C", 0.3333, 0.6667, 0.1752], ["C", 0.3333, 0.1667, 0.1752], ["C", 0.5, 0.5, 0.1752], ["C", 0.6667, 0.8333, 0.1752], ["C", 0.5, 1.0, 0.1752], ["C", 0.6667, 0.3333, 0.1752], ["C", 0.8333, 0.6667, 0.1752], ["C", 0.8333, 0.1667, 0.1752], ["Si", 1.0, 0.5, 0.2157], ["Si", 0.1667, 0.8333, 0.2157], ["Si", 0.0, 0.0, 0.2157], ["Si", 0.1667, 0.3333, 0.2157], ["Si", 0.3333, 0.6667, 0.2157], ["Si", 0.3333, 0.1667, 0.2157], ["Si", 0.5, 0.5, 0.2157], ["Si", 0.6667, 0.8333, 0.2157], ["Si", 0.5, 1.0, 0.2157], ["Si", 0.6667, 0.3333, 0.2157], ["Si", 0.8333, 0.6667, 0.2157], ["Si", 0.8333, 0.1667, 0.2157], ["C", 0.1667, 0.6667, 0.2292], ["C", 0.3333, 0.0, 0.2292], ["C", 0.1667, 0.1667, 0.2292], ["C", 0.3333, 0.5, 0.2292], ["C", 0.5, 0.8333, 0.2292], ["C", 0.5, 0.3333, 0.2292], ["C", 0.6667, 0.6667, 0.2292], ["C", 0.8333, 0.0, 0.2292], ["C", 0.6667, 0.1667, 0.2292], ["C", 0.8333, 0.5, 0.2292], ["C", 0.0, 0.8333, 0.2292], ["C", 0.0, 0.3333, 0.2292], ["H", 0.1667, 0.6667, 0.2522], ["H", 0.3333, 0.0, 0.2522], ["H", 0.1667, 0.1667, 0.2522], ["H", 0.3333, 0.5, 0.2522], ["H", 0.5, 0.8333, 0.2522], ["H", 0.5, 0.3333, 0.2522], ["H", 0.6667, 0.6667, 0.2522], ["H", 0.8333, 0.0, 0.2522], ["H", 0.6667, 0.1667, 0.2522], ["H", 0.8333, 0.5, 0.2522], ["H", 0.0, 0.8333, 0.2522], ["H", 0.0, 0.3333, 0.2522], ["O", 0.5464, 0.0402, 0.9633], ["O", 0.3798, 0.3803, 0.9264], ["O", 0.6736, 0.6589, 0.7748], ["La", 0.84, 0.984, 0.7208], ["P", 0.049, 0.3299, 0.7517], ["P", 0.169, 0.6756, 0.6357], ["O", 0.2022, 0.4525, 0.7449], ["O", 0.3881, 0.8964, 0.7007], ["P", 0.5769, 0.4746, 0.8434], ["P", 0.1365, 0.1099, 0.8251], ["P", 0.6576, 0.1601, 0.6363], ["O", 0.7063, 0.0771, 0.8363], ["O", 0.1865, 0.3191, 0.9644], ["O", 0.3407, 0.7959, 0.7956], ["O", 0.4684, 0.4688, 0.6218], ["O", 0.5462, 0.7914, 0.871], ["O", 0.8269, 0.5122, 0.9227], ["O", 0.6589, 0.5041, 0.6886], ["O", 0.4436, 0.483, 0.8363], ["P", 0.5171, 0.5796, 0.7605], ["P", 0.4204, 0.1447, 0.8466], ["O", 0.1472, 0.4756, 0.8453], ["O", 0.1759, 0.6891, 0.6664], ["La", 0.7103, 0.3836, 0.7272], ["La", 0.7839, 0.9501, 0.866], ["P", 0.8384, 0.846, 0.636], ["O", 0.7528, 0.7331, 0.7174], ["O", 0.53, 0.5362, 0.968], ["O", 0.6526, 0.0936, 0.7834], ["O", 0.8102, 0.129, 0.9661], ["O", 0.3135, 0.7488, 0.9166], ["O", 0.1168, 0.4339, 0.6866], ["P", 0.7735, 0.8107, 0.7903], ["P", 0.6609, 0.6701, 0.9527], ["P", 0.231, 0.7057, 0.9437], ["O", 0.7963, 0.1628, 0.6216], ["O", 0.7306, 0.8065, 0.8206], ["O", 0.0468, 0.9421, 0.7433], ["P", 0.3324, 0.3322, 0.637], ["O", 0.9877, 0.0077, 0.9651], ["La", 0.4322, 0.5787, 0.8859], ["O", 0.6644, 0.8067, 0.9671], ["O", 0.9007, 0.958, 0.9136], ["O", 0.1657, 0.8079, 0.6206], ["O", 0.8428, 0.5036, 0.7763], ["O", 0.6857, 0.5046, 0.8178], ["O", 0.905, 0.1828, 0.6874], ["O", 0.4045, 0.9687, 0.7528], ["O", 0.6436, 0.1478, 0.6667], ["O", 0.5292, 0.3101, 0.8523], ["O", 0.9552, 0.2227, 0.8659], ["P", 0.6547, 0.1365, 0.8134], ["O", 0.4148, 0.4662, 0.7806], ["O", 0.7442, 0.2488, 0.9307], ["O", 0.2973, 0.148, 0.8276], ["O", 0.4731, 0.6875, 0.7516], ["O", 0.1965, 0.3328, 0.6219], ["O", 0.0316, 0.9975, 0.8444], ["O", 0.3142, 0.6455, 0.9649], ["P", 0.6862, 0.0905, 0.9433], ["O", 0.0704, 0.8707, 0.9341], ["O", 0.9382, 0.4455, 0.9647], ["O", 0.6528, 0.5671, 0.8687], ["O", 0.3315, 0.1959, 0.6217], ["O", 0.699, 0.8395, 0.6218], ["P", 0.107, 0.3276, 0.8572], ["O", 0.3309, 0.33, 0.6677], ["O", 0.9426, 0.3529, 0.7296], ["O", 0.7916, 0.9295, 0.7711], ["P", 0.6232, 0.6071, 0.7037], ["O", 0.9269, 0.8096, 0.79], ["O", 0.3037, 0.6719, 0.6213], ["O", 0.8637, 0.4012, 0.6851], ["O", 0.492, 0.0988, 0.8227], ["O", 0.8365, 0.7068, 0.6226], ["P", 0.8007, 0.4049, 0.9441], ["O", 0.7422, 0.3103, 0.8162], ["O", 0.52, 0.1609, 0.7175], ["O", 0.1523, 0.1394, 0.9254], ["O", 0.6604, 0.2981, 0.6215], ["O", 0.5398, 0.5054, 0.733], ["O", 0.1873, 0.8978, 0.7828], ["O", 0.0167, 0.355, 0.7819], ["O", 0.5239, 0.0255, 0.6206], ["P", 0.2871, 0.8362, 0.7695], ["O", 0.3283, 0.1887, 0.9649], ["O", 0.2163, 0.3416, 0.8794], ["O", 0.5821, 0.3206, 0.7764], ["O", 0.5174, 0.6426, 0.6895], ["La", 0.2507, 0.5393, 0.7975], ["O", 0.9738, 0.9784, 0.6207], ["O", 0.2399, 0.832, 0.9654], ["P", 0.4906, 0.0078, 0.722], ["P", 0.9586, 0.3402, 0.694], ["O", 0.1988, 0.7096, 0.7502], ["O", 0.799, 0.6719, 0.9661], ["P", 0.2683, 0.2634, 0.9434], ["O", 0.8459, 0.8609, 0.6667], ["O", 0.033, 0.5365, 0.6222], ["O", 0.6282, 0.0006, 0.7253], ["O", 0.3707, 0.0584, 0.8724], ["O", 0.6732, 0.3609, 0.9666], ["O", 0.1078, 0.0733, 0.792], ["O", 0.6632, 0.99, 0.9205], ["La", 0.3075, 0.6432, 0.7091], ["P", 0.0647, 0.9291, 0.774], ["O", 0.1405, 0.2575, 0.8272], ["P", 0.7138, 0.4098, 0.7943], ["P", 0.02, 0.9748, 0.9322], ["O", 0.6461, 0.6678, 0.9219], ["O", 0.0267, 0.1836, 0.7445]]}, "definitions": "The barrier for holes is the channel's valence edge less the insulator's, and that for electrons is the insulator's conduction edge less the channel's. By our own rule, the glass's valence edge passes over one filled level for every 20 anions, which in oxides usually puts it 0.2 to 0.7 eV under the highest, and with nitrogen can put it further. Its conduction edge passes over up to as many empty levels that are spread over fewer than ten atoms.", "run_times": ["r²SCAN and HSE06 on the channel's crystal (8 atoms): 8 s on 16 vCPUs (Intel Xeon).", "melt, quench and vibrations of the glass with PET-MAD, 6 runs (99 atoms): 812 to 2,364 s each on 4 vCPUs (AMD EPYC, Intel Xeon).", "r²SCAN relaxation of the glass in the DFT code, 6 runs (99 atoms): 220 to 445 s each on 16 vCPUs (AMD EPYC).", "levels of the glass in the DFT code, once with HSE06 and twice with dielectric-dependent PBE0, 6 runs (99 atoms): 234 to 857 s each on 16 vCPUs (AMD EPYC, Intel Xeon).", "melt and quench of the insulator on the channel with PET-MAD, 10 runs (279 atoms): 744 to 5,520 s each on 16 vCPUs (AMD EPYC, Intel Xeon).", "r²SCAN relaxation of the stack in the DFT code, 10 runs (375 atoms): 284 to 669 s each on 16 vCPUs (AMD EPYC, Intel Xeon)."]}